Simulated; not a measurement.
{"formula": "Y3Pt9GaB2", "space_group": "P-3m1", "property": "Bader charges", "method": {"name": "r²SCAN, with Bader's analysis of the density", "program": "our DFT code", "known_error": "In our tests on over 100 crystals, our DFT code's and VASP's mean charges of an element differed by 0.01 e in the median, and by about 0.3 e at most, in perchlorates, where our DFT code's match a calculation with all the electrons."}, "notes": ["Sites are numbered by element in the order of the structure's list, and are given only where an element's atoms differ by 0.05 e or more.", "A Bader charge is not an oxidation state: in a salt it's usually smaller, and in an alloy it also counts how the atoms share the space.", "Our own script averages the atoms' charges, and gives any maximum of the density on a bond between two like atoms of a non-metal or metalloid to those atoms.", "Electrons between the atoms, as in an electride, count as an atom's unless the density has a maximum there.", "The values leave out spin–orbit coupling."], "structure": {"cell": {"a": 5.686, "c": 9.157}, "sites": [["Y", "1a", 0, 0, 0], ["Y", "2d", "1/3", "2/3", 0.3949], ["Pt", "3e", 0.5, 0, 0], ["Pt", "6i", 0.1649, 0.8351, 0.7114], ["Ga", "1b", 0, 0, 0.5], ["B", "2d", "1/3", "2/3", 0.8502]], "relaxed_in": "r²SCAN", "starting_structure": "a calculated one from the Alexandria database"}, "values": {"mean_charges_e": {"Y": 1.88, "Pt": -0.77, "Ga": 0.66, "B": 0.29}, "charges_of_unlike_sites_e": {"Y1": 1.84, "Y2": 1.91, "Pt1": -0.53, "Pt2": -0.88}, "mean_basin_volumes_Å3": {"Y": 14.3, "Pt": 21.2, "Ga": 12.0, "B": 5.5}}, "ground_state": {"method": "r²SCAN", "program": "our DFT code", "energy_above_hull_meV_per_atom": 82, "magnetic_order": "none"}, "run_times": {"this_property": ["Our DFT code, r²SCAN single point with Bader charges (15 atoms, 450 k-points): 34 s on 16 vCPUs (Intel Xeon)."]}}